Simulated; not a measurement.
{"fragment": "TaI5", "formula": "TaI5", "face": "Al₃Ta(110)", "about": "Part of a network of reactions for the thermal atomic layer deposition of Al3Ta on itself. The slab was cut from the crystal at rev-vdW-DF2's lattice (a = 3.846, c = 8.550 Å), and is 8.1 Å thick, with its lowest 57% of atoms held and Al outermost. In rev-vdW-DF2 it had the lowest surface energy of 23 endings of 9 low-index faces that aren't polar, each in its smallest cell, at chemical potentials midway between those of the film's equilibria with its two neighbouring solids. In rev-vdW-DF2's tests of this slab with Cl, CO and an adatom, a finer k-mesh than the energies' moved an energy of adsorption by up to 0.01 eV (0.7%), a wider cell (where the site was the same) by 0.01 eV (0.6%), and more held layers by 0.04 eV (2.3%), where the percentages are of those energies' mean size.", "method": "Plane-wave PAW DFT. rev-vdW-DF2 made the structures and vibrations, from starts that learned potentials proposed, and r²SCAN+rVV10, optB88-vdW and RPBE are single points on those structures. optB88-vdW is close kin to rev-vdW-DF2, so their agreement shows little, and RPBE has no dispersion, so it binds large fragments too weakly. A star marks what is adsorbed. Each fragment is alone in its cell on a clean face, where a film that grows is crowded and rough. Energies are electronic, with no zero-point energy unless they say so. The slab is Al66Ta18, with its lowest 48 atoms held, in a cell of 1.40 nm² by 25 Å, with a dipole correction. Its k-mesh is 2×2 shifted for structures and 3×3 for energies, which are extrapolated from a Gaussian smearing of 0.2 eV. Each energy had a search for lower electronic states. rev-vdW-DF2's also tested for a magnet, and the other methods have spin only where it found one. Free molecules and solids were relaxed in rev-vdW-DF2 too, in cells and meshes of their own, and each method has one cutoff for them and the slab. Atoms count as bonded within 1.22 times the sum of their covalent radii plus 0.1 Å, and hollows of different stacking aren't told apart. Wavenumbers are with the slab held still, so by the reduced mass the stretch of a bond to one of its atoms is too low, by up to about half where that atom is much the lighter.", "search": "The learned potential PET-MAD relaxed 112 starts, which were made by bringing the free molecule down onto the face, and as that could put its centre on the slab, 72 more that were docked. It then tried 96 changes to the lowest. Another learned potential relaxed 144 more starts. DFT relaxed 5 of the proposed structures.", "known_errors": ["Against 9 binding energies of H, O and small molecules on Ru, Rh and Ir, derived from measurements, the mean absolute error was 0.33 eV (29% of the mean size) in rev-vdW-DF2, 0.49 (43%) in r²SCAN+rVV10, 0.33 (29%) in optB88-vdW and 0.29 (25%) in RPBE. In rev-vdW-DF2, all of them were too strong. RPBE's error is mostly that of NH₃ and two alkanes, which it binds too weakly or not at all. In rev-vdW-DF2, 7 differences between them of over 0.2 eV (0.61 on average) were 25% off, and 100% had the right sign. So rev-vdW-DF2 missed our pass mark (0.2 eV and 25%, with differences under 50% off and 85% right in sign). Trends between faces are barely tested. No measured case had a halogen, a precursor or a large ligand, or was on Mo or a compound.", "In all 26 whole reactions that were checked against tabulated enthalpies (of metal halides, carbonyls and RuO₄), all four methods put the way from the gaseous precursor to the film too far uphill, by a mean 1.6 to 1.9 eV a molecule (47% to 57% of the mean size). Their spread doesn't show this error, and how it's shared among the steps is unknown.", "A random 75 early fragments were searched again, about three times as hard and from another seed. In rev-vdW-DF2 that found a state over 0.1 eV lower (3% of a mean formation energy) in 6 of them, by at most 0.8 eV. The larger ones among them had had about 50 to 65 starts on PET-MAD, where later ones have 112."], "first_starts_that_became_something_else_on_PET-MAD": {"TaI3* + 2 I*": 1}, "adsorption_energy_eV": {"reaction": "TaI5(g) → TaI5*", "rev-vdW-DF2": -2.69, "r²SCAN+rVV10": -2.89, "optB88-vdW": -2.66, "RPBE": -1.1, "range": "1.79 eV, 77% of their mean size (0.23 eV without RPBE)", "signs": "agree"}, "formation_energy_eV": {"reaction": "Ta(solid) + 5 HI(g) → TaI5* + 2.5 H2(g)", "rev-vdW-DF2": -6.06, "r²SCAN+rVV10": -6.45, "optB88-vdW": -6.37, "RPBE": -4.26, "range": "2.19 eV, 38% of their mean size (0.39 eV without RPBE)", "signs": "agree"}, "desorption": {"about": "Whole, by detailed balance with an ideal gas, assuming that every collision sticks with no barrier, on 15 sites a nm². It may react sooner. The adsorbate's atoms vibrate harmonically on a rigid slab, with imaginary modes and those under 50 cm⁻¹ raised to that, which understates the entropy of what is loosely bound.", "°C": [200, 300, 400], "rev-vdW-DF2_zero_point_change_on_adsorbing_eV": 0.01, "free_energy_of_adsorption_at_10_Pa_eV": {"rev-vdW-DF2": [-1.27, -0.99, -0.71], "r²SCAN+rVV10": [-1.46, -1.18, -0.9], "optB88-vdW": [-1.24, -0.96, -0.68], "RPBE": [0.32, 0.6, 0.88]}, "log10_rate_constant_per_s": {"rev-vdW-DF2": [-10.0, -5.3, -1.9], "r²SCAN+rVV10": [-12.2, -7.0, -3.4], "optB88-vdW": [-9.8, -5.0, -1.7], "RPBE": [6.9, 8.7, 10.0], "range": [19.1, 15.7, 13.4], "range_without_RPBE": [2.4, 2.0, 1.7]}}, "in_rev-vdW-DF2": {"bonded": "Ta to 3 Al and 1 Ta; I to 2 Al (×2); I to 1 Al (×2)", "bonds_to_the_slab_Å": {"Ta1–Al(s)": [2.86, 2.86, 3.1], "Ta1–Ta(s)": [3.62], "I2–Al(s)": [2.72, 3.03], "I3–Al(s)": [2.65], "I4–Al(s)": [2.72, 3.02], "I5–Al(s)": [2.65]}, "own_bonds_Å": {"Ta1–I2": 2.98, "Ta1–I3": 2.94, "Ta1–I4": 2.98, "Ta1–I5": 2.94, "Ta1–I6": 2.9}, "bader_charge_e": -1.9, "bader_charges_e": {"Ta1": 0.92, "I2": -0.59, "I3": -0.6, "I4": -0.59, "I5": -0.6, "I6": -0.45}, "work_function_eV": {"clean": 4.01, "with_it": 4.95}, "d_band_centre_of_the_bonded_atoms_when_clean_eV": 0.47, "moment_of_the_cell_μB": 1.11, "largest_move_of_a_slab_atom_Å": 0.14, "wavenumbers_cm-1": "20 21 30 46 46 61 68 70 72 83 84 113 115 116 123 130 132 135", "poses_and_their_eV_above_it_on_the_structures_mesh": [["Ta to 3 Al and 1 Ta; I to 2 Al (×2); I to 1 Al (×2)", 0.0], ["Ta to 3 Al and 1 Ta; I to 2 Al (×2); I to 1 Al (×2)", 0.03], ["Ta to 4 Al and 1 Ta; I to 2 Al (×4)", 0.06]], "structure_Å": "Ta1 0.00 0.00 1.89; I2 2.07 -2.04 2.54; I3 -2.03 1.94 2.76; I4 2.07 2.05 2.54; I5 -2.03 -1.94 2.76; I6 0.24 0.00 4.78; Ta(s) 1.74 0.00 -1.29; Al(s) -1.01 0.00 -1.05; Al(s) 0.39 2.14 0.02; Al(s) 0.39 -2.14 0.02; Al(s) 3.17 -2.15 0.05; Al(s) -2.33 2.16 0.13; Al(s) 3.17 2.14 0.05; Al(s) -2.33 -2.16 0.13"}, "doubts": ["Some of these results are doubtful; see the notes after them."], "notes_on_the_results": {"doubts": ["In DFT 1 of its 5 starts didn't stay whole, and the lowest of those became TaI4* + I*, so this minimum may be a high and short-lived one, whose energy is no guide to how strongly the face binds it."]}, "run_times": ["a search for a fragment's poses with the learned potential PET-MAD (90 atoms): 703 s on 16 vCPUs (Intel Xeon).", "relaxations with a learned potential, and not DFT (90 atoms): 31 s on one shared H100.", "rev-vdW-DF2 relaxation of a slab, 6 runs (84 to 90 atoms): 35 to 676 s each on 16 vCPUs (AMD EPYC, Intel Xeon).", "rev-vdW-DF2 single point on a slab, with a search for lower electronic states, 3 runs (84 to 90 atoms): 18 to 333 s each on 16 vCPUs (AMD EPYC, Intel Xeon).", "r²SCAN+rVV10 single point on a slab, with a search for lower electronic states, 2 runs (84 to 90 atoms): 126 to 295 s each on 16 vCPUs (AMD EPYC).", "optB88-vdW single point on a slab, with a search for lower electronic states, 2 runs (84 to 90 atoms): 29 to 242 s each on 16 vCPUs (AMD EPYC, Intel Xeon).", "RPBE single point on a slab, with a search for lower electronic states, 2 runs (84 to 90 atoms): 28 to 248 s each on 16 vCPUs (AMD EPYC, Intel Xeon).", "rev-vdW-DF2 force constants of an adsorbate by finite differences in the DFT code (90 atoms): 2,614 s on 16 vCPUs (Intel Xeon)."]}